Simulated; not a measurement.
{"fragment": "SiF3CH3", "formula": "SiCH3F3", "face": "PtSi(011)", "about": "Part of a network of reactions for the thermal atomic layer deposition of PtSi on itself. The slab was cut from the crystal at rev-vdW-DF2's lattice (a = 5.657, b = 3.626, c = 5.967 Å), and is 8.2 Å thick, with its lowest 50% of atoms held and Si outermost. In rev-vdW-DF2 it had the lowest surface energy of 37 endings of 9 low-index faces that aren't polar, each in its smallest cell, at chemical potentials midway between those of the film's equilibria with its two neighbouring solids. In rev-vdW-DF2's tests of this slab with Cl, CO and an adatom, a finer k-mesh than the energies' moved an energy of adsorption by up to 0.02 eV (1.4%), and more held layers by 0.11 eV (9.7%), where the percentages are of those energies' mean size.", "method": "Plane-wave PAW DFT. rev-vdW-DF2 made the structures and vibrations, from starts that learned potentials proposed, and r²SCAN+rVV10, optB88-vdW and RPBE are single points on those structures. optB88-vdW is close kin to rev-vdW-DF2, so their agreement shows little, and RPBE has no dispersion, so it binds large fragments too weakly. A star marks what is adsorbed. Each fragment is alone in its cell on a clean face, where a film that grows is crowded and rough. Energies are electronic, with no zero-point energy unless they say so. The slab is Pt48Si48, with its lowest 48 atoms held, in a cell of 1.58 nm² by 27.5 Å, with a dipole correction. Its k-mesh is 2×2 shifted for structures and 2×2 shifted for energies, which are extrapolated from a Gaussian smearing of 0.2 eV. Each energy had a search for lower electronic states. rev-vdW-DF2's also tested for a magnet, and the other methods have spin only where it found one. Free molecules and solids were relaxed in rev-vdW-DF2 too, in cells and meshes of their own, and each method has one cutoff for them and the slab. Atoms count as bonded within 1.22 times the sum of their covalent radii plus 0.1 Å, and hollows of different stacking aren't told apart. Wavenumbers are with the slab held still, so by the reduced mass the stretch of a bond to one of its atoms is too low, by up to about half where that atom is much the lighter.", "search": "The learned potential PET-MAD relaxed 112 starts, which were made by bringing the free molecule down onto the face, so a form that lies behind a barrier isn't among them. It then tried 96 changes to the lowest. Another learned potential relaxed 144 more starts. DFT relaxed 5 of the proposed structures.", "known_errors": ["Against 9 binding energies of H, O and small molecules on Ru, Rh and Ir, derived from measurements, the mean absolute error was 0.33 eV (29% of the mean size) in rev-vdW-DF2, 0.49 (43%) in r²SCAN+rVV10, 0.33 (29%) in optB88-vdW and 0.29 (25%) in RPBE. In rev-vdW-DF2, all of them were too strong. RPBE's error is mostly that of NH₃ and two alkanes, which it binds too weakly or not at all. In rev-vdW-DF2, 7 differences between them of over 0.2 eV (0.61 on average) were 25% off, and 100% had the right sign. So rev-vdW-DF2 missed our pass mark (0.2 eV and 25%, with differences under 50% off and 85% right in sign). Trends between faces are barely tested. No measured case had a halogen, a precursor or a large ligand, or was on Mo or a compound.", "A random 75 early fragments were searched again, about three times as hard and from another seed. In rev-vdW-DF2 that found a state over 0.1 eV lower (3% of a mean formation energy) in 6 of them, by at most 0.8 eV. The larger ones among them had had about 50 to 65 starts on PET-MAD, where later ones have 112."], "adsorption_energy_eV": {"reaction": "SiF3CH3(g) → SiF3CH3*", "rev-vdW-DF2": -0.29, "r²SCAN+rVV10": -0.34, "optB88-vdW": -0.39, "RPBE": 0.13, "range": "0.52 eV, 181% of their mean size (0.10 eV without RPBE)", "signs": "differ, but only by RPBE's"}, "formation_energy_eV": {"reaction": "CH4(g) + SiH4(g) + 3 HF(g) → SiF3CH3* + 4 H2(g)", "rev-vdW-DF2": -4.15, "r²SCAN+rVV10": -4.46, "optB88-vdW": -4.41, "RPBE": -3.24, "range": "1.22 eV, 30% of their mean size (0.31 eV without RPBE)", "signs": "agree"}, "desorption": {"about": "Whole, by detailed balance with an ideal gas, assuming that every collision sticks with no barrier, on 15 sites a nm². It may react sooner. The adsorbate's atoms vibrate harmonically on a rigid slab, with imaginary modes and those under 50 cm⁻¹ raised to that, which understates the entropy of what is loosely bound.", "°C": [200, 300, 400], "rev-vdW-DF2_zero_point_change_on_adsorbing_eV": 0.01, "free_energy_of_adsorption_at_10_Pa_eV": {"rev-vdW-DF2": [0.84, 1.06, 1.28], "r²SCAN+rVV10": [0.79, 1.01, 1.23], "optB88-vdW": [0.74, 0.97, 1.18]}, "log10_rate_constant_per_s": {"rev-vdW-DF2": [12.9, 13.2, 13.4], "r²SCAN+rVV10": [12.3, 12.8, 13.0], "optB88-vdW": [11.8, 12.4, 12.7], "range": [1.1, 0.8, 0.7]}, "unbound_at_this_structure_or_too_weakly_bound_for_a_rate_in": ["RPBE"]}, "in_rev-vdW-DF2": {"bonded": "no bond to the slab", "bonds_to_the_slab_Å": "none, and the nearest contact is 3.19 Å", "own_bonds_Å": {"C1–H2": 1.1, "C1–H3": 1.1, "C1–H4": 1.1, "C1–Si5": 1.83, "Si5–F6": 1.59, "Si5–F7": 1.59, "Si5–F8": 1.59}, "bader_charge_e": -0.06, "bader_charges_e": {"C1": -0.78, "H2": 0.04, "H3": 0.04, "H4": 0.04, "Si5": 3.17, "F6": -0.86, "F7": -0.84, "F8": -0.86}, "work_function_eV": {"clean": 5.07, "with_it": 5.12}, "largest_move_of_a_slab_atom_Å": 0.01, "wavenumbers_cm-1": "16i 16 24 32 36 46 150 210 212 307 313 364 668 769 770 861 922 937 1260 1395 1400 2947 3022 3035", "poses_and_their_eV_above_it_on_the_structures_mesh": [["no bond to the slab", 0.0], ["no bond to the slab", 0.04], ["no bond to the slab", 0.05]], "structure_Å": "C1 0.00 0.00 3.00; H2 0.22 0.14 1.93; H3 0.92 0.19 3.56; H4 -0.75 0.74 3.30; Si5 -0.60 -1.70 3.31; F6 -1.93 -2.04 2.51; F7 -0.92 -1.95 4.85; F8 0.48 -2.80 2.89"}, "run_times": ["a search for a fragment's poses with the learned potential PET-MAD (104 atoms): 725 s on 16 vCPUs (Intel Xeon).", "relaxations with a learned potential, and not DFT (104 atoms): 20 s on one shared H100.", "rev-vdW-DF2 relaxation of a slab, 6 runs (96 to 104 atoms): 43 to 1,121 s each on 16 vCPUs (AMD EPYC, Intel Xeon).", "rev-vdW-DF2 single point on a slab, with a search for lower electronic states, 3 runs (96 to 104 atoms): 36 to 480 s each on 16 vCPUs (AMD EPYC, Intel Xeon).", "r²SCAN+rVV10 single point on a slab, with a search for lower electronic states, 2 runs (96 to 104 atoms): 139 to 196 s each on 16 vCPUs (AMD EPYC).", "optB88-vdW single point on a slab, with a search for lower electronic states, 2 runs (96 to 104 atoms): 39 to 60 s each on 16 vCPUs (AMD EPYC).", "RPBE single point on a slab, with a search for lower electronic states, 2 runs (96 to 104 atoms): 25 to 209 s each on 16 vCPUs (AMD EPYC, Intel Xeon).", "rev-vdW-DF2 force constants of an adsorbate by finite differences in the DFT code, 2 runs (104 atoms): 572 to 840 s each on 16 vCPUs (AMD EPYC, Intel Xeon)."]}